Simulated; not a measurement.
{"series": "Substitutional Fe at the 90° Shockley partial (double period) in diamond-cubic elements", "what_changes": "the host", "about": "These values are gathered from the members' own records, and the series may have further members that aren't given here. A pair of members is compared in the methods that have both. The methods disagree on it if two put it in opposite orders, each by more than any stated margin, and it's otherwise too close to tell if one is within that margin. Signs are counted likewise. A percentage is null where the mean size is within the margin. Agreement between methods doesn't show that they're right.", "quantities": [{"quantity": "the binding energy at the best place found, with the Fermi level at mid-gap unless a note says otherwise, in eV (positive for attraction)", "methods_and_checks": ["Plane-wave PAW DFT, on periodic arrays of dislocations 1 to 4 nm apart. r²SCAN relaxed the structures, and the other methods are single points. This kind of calculation missed its small check against measurements. In Si, r²SCAN binds neutral O 44% and neutral B 90% more strongly than measured, and neutral Au 53% more weakly, though measurements average over sites. A weaker check of sites, mostly against images of nitride alloys, passed with 9 of 10: in eight cases in GaN, AlN and diamond (four from one experiment) r²SCAN puts the solute on the observed side of the core, as its size alone would, and in GaN it picks the dislocation that gathers more Al, but not the one that gathers more Mg. Binding energies in other hosts, and the charge levels, are unchecked."], "members": [{"member": "Si", "note": "Its charge is −1 at the core and −1 in the perfect crystal.", "r²SCAN": 0.95, "HSE06": 1.0, "dielectric-dependent r²SCAN hybrid": 0.92}, {"member": "Ge", "note": "Its charge is −1 at the core and −1 in the perfect crystal. Its record lists doubts.", "r²SCAN": 0.71, "HSE06": 0.77, "dielectric-dependent r²SCAN hybrid": 0.66}], "agreement": {"margin": 0.03, "all methods": {"on_each_member's_sign": {"agree": 2, "disagree": 0}, "on_each_pair's_order": {"agree": 1, "disagree": 0}}, "HSE06 against r²SCAN": {"on_each_member's_sign": {"agree": 2, "disagree": 0}, "on_each_pair's_order": {"agree": 1, "disagree": 0}, "mean_difference": 0.055, "mean_absolute_difference_as_percent_of_the_mean_size": 6.6, "mean_absolute_difference_in_changes_between_members_as_percent_of_their_mean_size": 4.2}, "dielectric-dependent r²SCAN hybrid against r²SCAN": {"on_each_member's_sign": {"agree": 2, "disagree": 0}, "on_each_pair's_order": {"agree": 1, "disagree": 0}, "mean_difference": -0.04, "mean_absolute_difference_as_percent_of_the_mean_size": 4.8, "mean_absolute_difference_in_changes_between_members_as_percent_of_their_mean_size": 8.3}}}]}